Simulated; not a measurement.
{"formula": "BaPa(PO4)2", "space_group": "C2/c", "property": "refractive index and optical absorption", "method": {"name": "r²SCAN by independent particles, moved to HSE06's gap, without excitons, local fields, phonons or spin–orbit coupling", "program": "dft", "known_error": "In our test on PbTe, whose gap spin–orbit coupling nearly closes, this method falsely made it a solar cell of 28% efficiency."}, "notes": ["Spin–orbit coupling, which is left out, splits a partly filled f shell, and may change the gap and this spectrum markedly.", "The onsets share the error of HSE06's gap. We have no test on such magnets, and in our tests on four magnetic dioxides of actinides HSE06 missed the measured gap by 0.3 eV on average.", "Coordinates of k are in the reciprocal axes of the conventional cell.", "The remaining notes are on the crystal's structure and ground state.", "Few compounds of Pa have been made, so a missing competing phase is likelier than usual.", "A partly filled 5f shell has several states in r²SCAN, and a calculation can end in one that is up to 0.1 eV per atom above the lowest, with another gap and another ranking of the magnetic orders.", "r²SCAN puts the filled 5f levels of protactinium too high and the empty ones too low, so the real gap may be much wider than r²SCAN's, as it was by 1.5 to 2 eV in our tests of three dioxides.", "With spin–orbit coupling a gap in r²SCAN is usually too narrow, so it needn't be nearer the real one than the gap without.", "r²SCAN can choose the wrong magnetic order, or give one to a crystal that really has none."], "caution": "Some of these results are doubtful; see the notes after them.", "structure": {"cell": {"a": 12.696, "b": 5.417, "c": 9.562, "beta": 102.1}, "sites": [["Ba", "4c", 0.25, 0.25, 0], ["Pa", "4e", 0, 0.1837, 0.25], ["P", "8f", 0.09, 0.2623, 0.609], ["O", "8f", 0.0288, 0.1866, 0.9103], ["O", "8f", 0.1092, 0.4821, 0.1802], ["O", "8f", 0.1252, 0.2774, 0.4643], ["O", "8f", 0.1531, 0.0566, 0.7031]], "relaxed_in": "r²SCAN", "starting_structure": "a guess, made by putting other elements into another crystal's structure, and relaxing or resizing it with learned potentials"}, "values": {"refractive_index_at_long_wavelengths": 1.74, "electronic_permittivity": 3.02, "refractive_index_at_589_nm": 1.76, "refractive_index_at_589_nm_by_polarisation": {"nearly perpendicular to the bc plane": 1.74, "at 9° from c": 1.76, "along b": 1.77}, "birefringence_at_long_wavelengths": 0.027, "birefringence_at_589_nm": 0.029, "abbe_number": 62, "onset_of_direct_absorption_at_1_per_μm_eV": 3.67, "onset_above_band_gap_eV": 0.31, "onset_of_direct_absorption_at_10_per_μm_eV": 7.17, "direct_absorption_at_589_nm_per_μm": 0, "efficiency_of_an_ideal_solar_cell_0.5_μm_thick_by_direct_absorption_percent": 0.7}, "ground_state": {"method": "r²SCAN", "program": "dft", "energy_above_hull_meV_per_atom": 0, "magnetic_order": "antiferromagnetic", "kind_of_order_is_decided_in_this_method": false}, "notes_on_the_results": {"notes": ["Spin–orbit coupling takes much of r²SCAN's gap, so this spectrum, which lacks it, may be far from the real one.", "Every transition is moved up by 2.17 eV, which makes the least direct gap 3.36 eV, as in HSE06. That is also its band gap, to within 0.02 eV.", "The transition across r²SCAN's least direct gap, at the zone-boundary point k = (0.5, 0.5, 0), is forbidden or nearly so: its Kane energy 2|p|²/m is under 0.01 eV. No transition at that point up to 3.0 eV higher has a mean Kane energy of 1 eV.", "Direct absorption that is under 1 per μm, but can still matter in a thick piece, begins at the least direct gap of 3.36 eV.", "Some polarisation reaches 1 per μm at 3.38 eV, and each has done so by 3.65 eV. But they don't all reach it at once until 6.23 eV.", "Up to 10 eV, the mean ε₂, smoothed by 0.1 eV, has peaks of 0.37 at 5.5 eV and 1.5 at 7.6 eV.", "The shift exceeds the gap that it corrects, so the strength of the absorption near the edge is uncertain. Where that absorption is strong, the index is uncertain too, even at long wavelengths. In a magnet one shift for all transitions is crude, and those within an ion's own shell, which colour many such crystals, are missing. With Pa, spin–orbit coupling could lower the edge by anything from almost nothing to about 1.2 eV, and no value from this spectrum is corrected for that. If p, d or f levels of Pa form a band edge, spin–orbit coupling mixes them, which can brighten a weak or forbidden transition, though not one that parity forbids, and can shrink the spread between polarisations. r²SCAN misplaces the f levels of Pa, so the transitions from or to them are unreliable.", "The remaining notes are on the crystal's structure and ground state.", "The ground state's moments on protactinium are the spins alone, without the orbital moments that spin–orbit coupling brings. The real moments on protactinium, and their order, may be quite different, or they may vanish.", "The magnetic order is undecided, since the lowest states are too close to rank with confidence.", "The gap depends on the order: in r²SCAN and on the same k-points, another state, with a net moment of 1.0 μB per formula unit, has a gap that is 0.11 eV narrower."]}, "run_times": {"this_property": ["HSE06 single point with band energies, 2 runs (24 atoms, 30 k-points, bands at 7 k-points, spin-polarised): 6.0 to 16 min each on 16 vCPUs (Intel Xeon).", "PBEsol+U single point, 2 runs (24 atoms, 9 k-points, spin-polarised): 25 to 47 s each on 4 vCPUs (Intel Xeon).", "PBEsol+U search for the lowest filling of the orbitals (24 atoms, 9 k-points, spin-polarised, light settings): 77 s on 4 vCPUs (Intel Xeon).", "r²SCAN single point with independent-particle optics, 2 runs (24 atoms, 120 k-points, spin-polarised): 4.6 min (1 k-point for the optics, 65 empty bands) and 37 min (104 empty bands, k·p interpolation between the k-points) on 16 vCPUs (Intel Xeon).", "Together these used 17 vCPU-hours."]}}